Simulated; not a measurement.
{"formula": "Yb5Ge4", "space_group": "Pnma", "property": "electric field gradients and quadrupole couplings", "method": {"name": "r²SCAN", "program": "dft", "known_error": "In our tests on 74 crystals, none a known magnet or with a U, 83 quadrupole couplings lay typically 10% from the measured ones, but small ones can be far off, and in four salts with nearly degenerate d orbitals Fe's Mössbauer splittings were mostly 1.6 to 3 times too large."}, "notes": ["The gradients are for atoms at rest. Vzz is the tensor's principal value of largest size. A coupling is the size of eQVzz/h, for the isotope's tabulated quadrupole moment Q (Stone, IAEA, INDC(NDS)-0833, 2021). A site's number counts its element's sites in the structure's order.", "Spin–orbit coupling is left out, which can move the gradients at and beside Yb. In our tests it moved some heavy elements' by next to nothing, and Bi's in Bi₂Se₃ by over half.", "The gradients are those of the magnetic state, whose order, uneven filling of the orbitals or slight distortion can give a site a gradient or an asymmetry that the structure's symmetry forbids. Where it makes a site's atoms differ, the largest is given. An NQR line leaves out the hyperfine field of that order, which would split it.", "The remaining notes are on the crystal's structure and ground state.", "r²SCAN binds trivalent Yb too weakly, by about 0.6 eV for each Yb atom beyond its usual error, and divalent YbCl₂ by 0.4, in our tests against measurement. It also puts Yb's filled 4f levels too high, which narrows the gap of a compound of divalent Yb or closes it."], "caution": "Some of these results are doubtful; see the notes after them.", "structure": {"cell": {"a": 7.382, "b": 14.943, "c": 7.818}, "sites": [["Yb", "4c", 0.1516, 0.25, 0.0104], ["Yb", "8d", 0.0225, 0.5957, 0.687], ["Yb", "8d", 0.1803, 0.6218, 0.1726], ["Ge", "4c", 0.0229, 0.25, 0.6069], ["Ge", "4c", 0.2657, 0.25, 0.3734], ["Ge", "8d", 0.1553, 0.0412, 0.9696]], "relaxed_in": "r²SCAN", "starting_structure": "a calculated one from the Materials Project"}, "values": {"sites": {"Yb1": {"Vzz_1e21_V_per_m2": null}, "Yb2": {"Vzz_1e21_V_per_m2": null}, "Yb3": {"Vzz_1e21_V_per_m2": null}, "Ge1": {"Vzz_1e21_V_per_m2": 9.95, "asymmetry": 0.42, "Vzz_axis": "at 13° to its shortest bond (to Ge)", "isotope": "73Ge", "quadrupole_coupling_size_MHz": 47.2, "highest_NQR_line_MHz": 7.75}, "Ge2": {"Vzz_1e21_V_per_m2": 13.4, "asymmetry": 0.31, "Vzz_axis": "towards a neighbouring Ge", "isotope": "73Ge", "quadrupole_coupling_size_MHz": 63.4, "highest_NQR_line_MHz": 10.5}, "Ge3": {"Vzz_1e21_V_per_m2": 12.5, "asymmetry": 0.56, "Vzz_axis": "towards a neighbouring Ge", "isotope": "73Ge", "quadrupole_coupling_size_MHz": 59.4, "highest_NQR_line_MHz": 9.64}}}, "ground_state": {"method": "r²SCAN", "program": "dft", "energy_above_hull_meV_per_atom": 0, "magnetic_order": "ferromagnetic", "kind_of_order_is_decided_in_this_method": false}, "notes_on_the_results": {"notes": ["In 10²¹ V/m², Vzz comes out as −5.88 (asymmetry 0.07) at Yb1, +8.17 (asymmetry 0.45) at Yb2 and −6.74 (asymmetry 0.61) at Yb3. That isn't given as a value, since the f shell may be partly filled, and this calculation can't be relied on for which of its orbitals are filled.", "By Löwdin's projections, Ge1's p orbital along the axis of Vzz holds 0.86 electrons, and the two across it 1.09 each on average; Ge2's p orbital along the axis of Vzz holds 0.82 electrons, and the two across it 1.12 each on average; Ge3's p orbital along the axis of Vzz holds 0.83 electrons, and the two across it 1.10 each on average. These counts move charge from anions to cations, so they compare only between sites with like neighbours, and to about 0.03 electron. In our tests such counts followed large changes of a gradient, but not always those of about 10%.", "The remaining notes are on the crystal's structure and ground state.", "Learned potentials relaxed some other structures of this formula and put them higher, and DFT didn't calculate them, so one may still be lower.", "The magnetic order is undecided, since the lowest states are too close to rank with confidence. DFT often gives a metal weak moments that the real one lacks, so this one's may not be real.", "Spin–orbit coupling takes the ground state's density of states at the Fermi level from 2.23 to 3.73 per eV per atom. So large a change may come from a sharp peak, and is then unreliable.", "Spin–orbit coupling takes the ground state's largest spin moment from 0.36 to 0.24 μB."]}, "run_times": {"this_property": ["r²SCAN single point with electric field gradients, with its SCF unconverged, 2 runs (36 atoms, spin-polarised): 17 min (64 k-points) and 51 min (144 k-points) on 16 vCPUs (Intel Xeon).", "r²SCAN single point with electric field gradients (36 atoms, 144 k-points, spin-polarised): 80 min on 16 vCPUs (Intel Xeon).", "r²SCAN single point with electric field gradients (36 atoms, 64 k-points, spin-polarised): 33 min on 32 vCPUs (Intel Xeon).", "r²SCAN single point, with its SCF unconverged (36 atoms, 120 k-points, spin-polarised): 24 min on 16 vCPUs (Intel Xeon).", "r²SCAN single point (36 atoms, 120 k-points, spin-polarised): 1.9 h on 32 vCPUs (Intel Xeon).", "Together these used 123 vCPU-hours."]}}